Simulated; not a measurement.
{"formula": "CsSrMn2Cl8", "space_group": "P-3", "property": "electric field gradients and quadrupole couplings", "method": {"name": "r²SCAN+U+rVV10 (U = 1.7 eV on Mn)", "program": "dft", "known_error": "In our tests on 74 crystals, none a known magnet or with a U, 83 quadrupole couplings lay typically 10% from the measured ones, but small ones can be far off, and in four salts with nearly degenerate d orbitals Fe's Mössbauer splittings were mostly 1.6 to 3 times too large."}, "notes": ["The gradients are for atoms at rest. Vzz is the tensor's principal value of largest size. A coupling is the size of eQVzz/h, for the isotope's tabulated quadrupole moment Q (Stone, IAEA, INDC(NDS)-0833, 2021). A site's number counts its element's sites in the structure's order.", "The gradients are those of the magnetic state, whose order, uneven filling of the orbitals or slight distortion can give a site a gradient or an asymmetry that the structure's symmetry forbids. Where it makes a site's atoms differ, the largest is given. An NQR line leaves out the hyperfine field of that order, which would split it.", "The remaining notes are on the crystal's structure and ground state.", "r²SCAN+U+rVV10 can choose the wrong magnetic order, or give one to a crystal that really has none."], "caution": "Some of these results are doubtful; see the notes after them.", "values": {"sites": {"Cs": {"Vzz_1e21_V_per_m2": 0.94, "asymmetry": 0.0, "isotope": "133Cs", "quadrupole_coupling_size_MHz": 0.078, "highest_NQR_line_MHz": 0.017}, "Sr": {"Vzz_1e21_V_per_m2": -2.38, "asymmetry": 0.0, "isotope": "87Sr", "quadrupole_coupling_size_MHz": 17.6, "highest_NQR_line_MHz": 2.93}, "Mn": {"Vzz_1e21_V_per_m2": 4.25, "asymmetry": 0.0, "isotope": "55Mn", "quadrupole_coupling_size_MHz": 33.9, "highest_NQR_line_MHz": 10.2}, "Cl1": {"Vzz_1e21_V_per_m2": 15.8, "asymmetry": 0.0, "Vzz_axis": "along c (towards a neighbouring Mn)", "isotope": "35Cl", "quadrupole_coupling_size_MHz": 31.2, "highest_NQR_line_MHz": 15.6}, "Cl2": {"Vzz_1e21_V_per_m2": 7.19, "asymmetry": 0.33, "Vzz_axis": "at 14° to its shortest bond (to Mn)", "isotope": "35Cl", "quadrupole_coupling_size_MHz": 14.2, "highest_NQR_line_MHz": 7.23}}}, "structure": {"cell": {"a": 6.584, "c": 9.458}, "sites": [["Cs", "1a", 0, 0, 0], ["Sr", "1b", 0, 0, 0.5], ["Mn", "2d", "1/3", "2/3", 0.2436], ["Cl", "2d", "1/3", "2/3", 0.0057], ["Cl", "6g", -0.0129, 0.3355, 0.3115]], "relaxed_in": "r²SCAN+U+rVV10 (U = 1.7 eV on Mn)", "starting_structure": "a calculated one from the Alexandria database"}, "ground_state": {"method": "r²SCAN+U+rVV10", "program": "dft", "energy_above_hull_meV_per_atom": 138, "magnetic_order": "ferromagnetic", "kind_of_order_is_decided_in_this_method": false}, "notes_on_the_results": {"notes": ["By Löwdin's projections, Cl1's p orbital along the axis of Vzz holds 1.65 electrons, and the two across it 1.90 each on average; Cl2's p orbital along the axis of Vzz holds 1.78 electrons, and the two across it 1.88 each on average. These counts move charge from anions to cations, so they compare only between sites with like neighbours, and to about 0.03 electron. In our tests such counts followed large changes of a gradient, but not always those of about 10%.", "At Cs, Sr and Mn, a coarser mesh of k-points may change the gradient by up to a quarter, or by 0.04 × 10²¹ V/m² where it is small.", "The remaining notes are on the crystal's structure and ground state.", "The magnetic order is undecided, since the lowest states are too close to rank with confidence.", "The electrons with a U may settle in several states, and this is the lowest that a search found in this cell.", "The ground state's Fermi level lies about 0.2 eV below a gap of about 4.1 eV, with 1 hole between them for every 12 atoms.", "The crystal comes out as a metal with its U, which suits insulators: a U favours moments, and an order of charges or orbitals that would open a gap can be missed."]}, "run_times": {"this_property": ["r²SCAN+U+rVV10 single point with electric field gradients, 2 runs (12 atoms, spin-polarised): 27 s (288 k-points) and 79 s (648 k-points) on 16 vCPUs.", "r²SCAN+U+rVV10 single point (12 atoms, 288 k-points, spin-polarised): 84 s on 16 vCPUs (Intel Xeon).", "Together these used 51 vCPU-minutes."]}}